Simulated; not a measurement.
{"formula": "Li3PaV2Te6", "space_group": "C2/m", "property": "effective masses", "method": {"name": "r²SCAN+rVV10 without spin–orbit coupling or phonons, as the bare bands' conductivity masses, averaged over each edge's carriers at 300 K", "program": "The DFT code and BoltzTraP2 26.3.1"}, "notes": ["A carrier's mass is the harmonic mean over directions.", "The distance to the next band is the least at one k-point, among the states within 0.1 eV of the edge.", "The moments are held in their order, which a real crystal may have lost at 300 K. Another order, even of nearly the same energy, can halve or double a heavy mass.", "Values are capped at 50 mₑ. A heavier mass is only rough, and the interpolation's noise can make it far too light.", "In reality an actinide's 5f bands are much changed by spin–orbit coupling and by correlation, which are left out, so the figures for any edge that is made of them are only a rough guide.", "Coordinates of k are in the reciprocal axes of the conventional cell.", "The remaining notes are on the crystal's structure and ground state.", "Few compounds of Pa have been made, so a missing competing phase is likelier than usual.", "Without a U, the gap in r²SCAN+rVV10 of a compound with moments on an open d shell can be several times too narrow.", "With spin–orbit coupling a gap in r²SCAN+rVV10 is usually too narrow, so it needn't be nearer the real one than the gap without.", "r²SCAN+rVV10 can choose the wrong magnetic order, or give one to a crystal that really has none."], "caution": "Some of these results are doubtful; see the notes after them.", "structure": {"cell": {"a": 7.033, "b": 12.168, "c": 7.429, "beta": 108.36}, "sites": [["Li", "2a", 0, 0, 0], ["Li", "4g", 0, 0.34, 0], ["Pa", "2d", 0, 0.5, 0.5], ["V", "4h", 0, 0.1672, 0.5], ["Te", "4i", 0.231, 0, 0.7425], ["Te", "8j", 0.2445, 0.1746, 0.2567]], "relaxed_in": "r²SCAN+rVV10", "starting_structure": "a calculated one from the Alexandria database"}, "values": {"electron_mass_mₑ": "over 50", "electron_masses_by_direction_mₑ": {"at 9° from c": "over 50", "at 9° from the normal to the bc plane": "over 50", "along b": "over 50"}, "electron_density_of_states_mass_mₑ": 32, "effective_density_of_conduction_states_at_300_K_per_cm3": 4.5e+21, "conduction_bottom_at": "zone-boundary point k = (0, 1, 0.5)", "distance_to_the_next_conduction_band_of_its_spin_eV": 0.06, "hole_mass_mₑ": 6.0, "hole_masses_by_direction_mₑ": {"at 19° from c": 4.8, "at 19° from the normal to the bc plane": 5.5, "along b": 9.2}, "hole_density_of_states_mass_mₑ": 7.7, "effective_density_of_valence_states_at_300_K_per_cm3": 5.4e+20, "valence_top_at": "zone-boundary point k = (0, 1, 0)", "distance_to_the_next_valence_band_of_its_spin_eV": 0.01}, "ground_state": {"method": "r²SCAN+rVV10", "program": "dft", "energy_above_hull_meV_per_atom": 0, "magnetic_order": "antiferromagnetic", "kind_of_order_is_decided_in_this_method": false}, "notes_on_the_results": {"notes": ["Electrons, whose edge lies at the zone-boundary point k = (0, 1, 0.5): 270 mₑ at 9° from c, 670 at 9° from the normal to the bc plane and 700 along b, with a harmonic mean of 450. Their density-of-states mass, with all bands and valleys, is 31.8 mₑ. At the edge's own wavevector, the next band of its spin lies 0.13 eV higher. Among the states within 0.1 eV of the edge, that vertical distance falls to about 0.06 eV.", "HSE06 puts the valence top near k = (0, 0.67, 0), so the holes' masses may differ from these.", "The gap of these bands, 0.96 eV, is well under HSE06's, 1.91, but HSE06 can overstate the gaps of such compounds, so either may be the nearer."], "on_the_method": {"known_error": "We have no test on magnets or on bands as narrow as its electrons' and holes', whose masses depend strongly on the functional, and whose real carriers often hop as small polarons."}}, "run_times": {"this_property": ["r²SCAN+rVV10 single point with band energies, 5 runs (12 atoms, 162 k-points, spin-polarised): from 43 s (bands at 60 k-points) to 2.8 min (bands at 300 k-points) on 16 vCPUs (Intel Xeon), summing to 10 min.", "BoltzTraP2, band interpolation and Boltzmann transport (12 atoms, 24 bands, 469 irreducible k-points): 9 s on 4 vCPUs (AMD EPYC).", "Together these used 2.7 vCPU-hours."]}}